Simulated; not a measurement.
{"formula": "AgZn2F6", "space_group": "P4_2/mnm", "property": "relaxed structure and formation energy", "method": {"name": "r²SCAN", "program": "dft", "known_error": "On oxides and halides in our tests, it missed measured formation enthalpies by 0.07 eV per atom and volumes by 1% on average. Its competing phases and elements may have used any of our builds. Put on one zero, their energies agreed within 0.13 meV per atom in nine of ten, but about one magnetic run in fifty ended in another state."}, "notes": ["A learned potential took the relaxation's first steps, and DFT finished it. No distortion of lower symmetry was looked for, except any that an order of spins or orbitals brings, so the crystal may be unstable against one.", "The hull is built from a list of measured and predicted phases of these elements, in the same method. Most of those were relaxed by a learned potential and then loosely by DFT, which in a few left the potential's cell as it was.", "In our tests the cohesive energies of 22 transition metals missed by 0.4 eV per atom on average, and a compound carries its elements' errors in proportion.", "A label such as F1 counts that element's sites, in the structure's order.", "The formation energy is relative to fcc Ag, hcp Zn and F₂ molecules.", "Our list of phases has no other structure of this formula, so none was compared.", "Its gap is called direct or indirect in the zone of the magnetic cell, which is twice as large as the crystal's primitive cell and folds its bands.", "r²SCAN can choose the wrong magnetic order, or give one to a crystal that really has none."], "caution": "Some of these results are doubtful; see the notes after them.", "structure": {"cell": {"a": 4.739, "c": 9.983}, "sites": [["Ag", "2a", 0, 0, 0], ["Zn", "4e", 0, 0, 0.3303], ["F", "4f", 0.3118, 0.3118, 0], ["F", "8j", 0.2925, 0.2925, 0.3192]], "relaxed_in": "r²SCAN", "before_relaxation": {"source": "a calculated one from the Alexandria database", "space_group": "P4_2/mnm", "cell": {"a": 4.857, "c": 10.074}, "sites": [["Ag", "2a", 0, 0, 0], ["Zn", "4e", 0, 0, 0.3309], ["F", "4f", 0.315, 0.315, 0], ["F", "8j", 0.2933, 0.2933, 0.3196]]}}, "values": {"formation_energy_eV_per_atom": -2.132, "energy_above_hull_meV_per_atom": 38, "cohesive_energy_eV_per_atom": 3.36, "band_gap_eV": 0.75, "gap_is_direct": false, "least_direct_gap_eV": 0.77, "density_g_per_cm3": 5.22, "volume_Å3_per_atom": 12.46, "magnetic_order": "antiferromagnetic", "kind_of_order_is_decided_in_this_method": true, "net_moment_μB_per_formula_unit": 0.0, "dimensions_of_bonding": 3, "is_polar": false, "nearest_neighbours_Å": {"Zn–F": 1.96, "Ag–F": 2.09}, "neighbours": {"Ag": "6 F (2 at 2.09 and 4 at 2.28 Å) [AgF₆ octahedron, angles 75 to 105°]", "Zn": "6 F (2 at 1.96, 2 at 2.04 and 2 at 2.11 Å) [ZnF₆ octahedron, angles 73 to 100°]", "F1": "1 Ag at 2.09 Å and 2 Zn at 2.11 Å", "F2": "2 Zn at 1.96 and 2.04 Å (136° apart) and 1 Ag at 2.28 Å"}, "shortest_distances_of_other_pairs_Å": {"Ag–Zn": 3.3, "Zn–Zn": 3.39}, "lowest_mixture_of_other_formulas": [{"formula": "ZnF2", "space_group": "P4_2/mnm", "share_of_atoms": 0.667, "formation_energy_eV_per_atom": -2.591, "structure_is_from": "the Materials Project"}, {"formula": "AgF2", "space_group": "Pbca", "share_of_atoms": 0.333, "formation_energy_eV_per_atom": -1.328, "structure_is_from": "the Materials Project"}], "energy_above_that_mixture_meV_per_atom": 38}, "notes_on_the_results": {"notes": ["Through its 6 F, Ag shares edges with 2 Zn, and corners with 8 Zn. Through its 6 F, Zn shares edges with 1 Ag and 1 Zn, and corners with 4 Ag and 4 Zn (Zn–F–Zn 136°).", "Without a U, the gap in r²SCAN of a compound with moments on an open d shell can be several times too narrow."]}, "run_times": {"relaxation_and_ground_state": ["The learned potential PET-MAD, first guess at the structure, which DFT may not use (18 atoms): 10 s on 4 vCPUs (AMD EPYC).", "r²SCAN single point, 5 runs (18 atoms): from 8 s (72 k-points, light settings) to 17 s (108 k-points, spin-polarised, light settings) on 4 vCPUs (AMD EPYC), summing to 65 s.", "r²SCAN single point, 7 runs (spin-polarised): from 10 s (18 atoms, 256 k-points) to 39 s (36 atoms, 96 k-points) on 16 vCPUs (AMD EPYC), summing to 2.1 min.", "r²SCAN relaxation (18 atoms, 72 k-points, spin-polarised, 6 steps): 11 s on 16 vCPUs (AMD EPYC).", "r²SCAN single point with band energies, 2 runs (36 atoms, 96 k-points, spin-polarised): 76 s (bands at 46 k-points) and 2.0 min (bands at 90 k-points) on 16 vCPUs (AMD EPYC).", "Together these used 93 vCPU-minutes."]}}